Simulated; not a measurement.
{"formula": "Ti2NiZn", "space_group": "P4mm", "property": "plasma frequency and Fermi velocity", "method": {"name": "r²SCAN", "program": "The DFT code and BoltzTraP2 26.3.1", "known_error": "In our tests on 28 metals, its plasma frequencies missed the measured ones by 13% in the median and were mostly too high, most of all in the magnets Fe and FeSn, at 1.7 and 2.6 times the measured."}, "notes": ["BoltzTraP2 interpolated the bands from 312 irreducible k-points. The sums over the Fermi surface are at 300 K, without spin–orbit coupling. The plasma frequency is Drude's, unscreened. All electrons are taken to have one mean free path λ, which isn't calculated. Correlations that make electrons heavier are left out."], "values": {"plasma_frequency_eV": 4.06, "rms_fermi_velocity_1e5_m_per_s": 3.69, "resistivity_times_mean_free_path_1e-16_ohm_m2": 11.7, "lowest_plasma_frequency_eV": 3.1, "highest_plasma_frequency_eV": 4.47, "resistivity_times_mean_free_path_along_best_axis_1e-16_ohm_m2": 9.7, "resistivity_times_mean_free_path_along_worst_axis_1e-16_ohm_m2": 19.7}, "structure": {"cell": {"a": 3.027, "c": 6.222}, "sites": [["Ti", "1a", 0, 0, 0], ["Ti", "1b", 0.5, 0.5, 0.2867], ["Ni", "1a", 0, 0, 0.5119], ["Zn", "1b", 0.5, 0.5, 0.7284]], "relaxed_in": "r²SCAN", "starting_structure": "a calculated one from the Alexandria database"}, "ground_state": {"method": "r²SCAN", "program": "dft", "energy_above_hull_meV_per_atom": 46, "magnetic_order": "none"}, "notes_on_the_results": {"notes": ["The plasma frequency is 4.47 eV in the ab plane and 3.10 along c, with a root mean square of 4.06. On their own k-mesh, these sums have 0.66 states per eV and atom at the Fermi level.", "The resistivity times λ is 9.70 × 10⁻¹⁶ Ω m² in the ab plane and 19.7 along c, with a harmonic mean of 11.7."]}, "run_times": {"this_property": ["r²SCAN single point with band energies, 3 runs (4 atoms, 810 k-points): from 10 s (bands at 126 k-points) to 15 s (bands at 320 k-points) on 4 vCPUs (AMD EPYC), summing to 38 s.", "BoltzTraP2, band interpolation and Boltzmann transport, 2 runs (4 atoms, 4 bands): 4 s (126 irreducible k-points) and 5 s (312 irreducible k-points) on 4 vCPUs (AMD EPYC).", "Together these used 3.1 vCPU-minutes."]}}